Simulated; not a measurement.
{"material": "amorphous Si₆₀Ba₄₀ oxynitride with 20% N", "family": "silicate glasses and oxynitrides", "design": {"base": "Si", "second": "Ba", "second_percent": 40, "third": null, "third_percent": 0, "fourth": null, "fourth_percent": 0, "nitrogen": 20}, "nominal_atomic_percent": {"Ba": 16.3, "N": 11.85, "O": 47.41, "Si": 24.44}, "method": "One cell of this glass, which learned potentials quenched from the melt and DFT then relaxed. One cell's values scatter about the glass's. Springs kept the hot anions from pairing. So fast a quench leaves more disorder than a real glass has, and the composition may really crystallise or unmix. VASP then calculated the cells in r²SCAN+rVV10 at one k-point, without spin. A cell counts as relaxed if no force is over 0.15 eV/Å. A learned potential proposes how the ions follow a strain or a field, and directions in which it slides are pinned. That can leave one cell's modulus a fifth too high. The moduli are Voigt's averages, an upper bound. Neighbours are counted within 1.32 times the cation's usual distance to its three nearest anions, and their means are over the cations. The mean bond length averages each kind of bond's median. The formation energy is from the elements' crystals and molecules, whose runs had their own cutoff and k-meshes, with no correction. The electrons' responses are plain r²SCAN's. The spectrum is of independent electrons on a finer mesh, with the empty bands raised by HSE06's shift. Tauc's line is fitted where α is 30,000 to 200,000 per cm, and no gap is given where it ends well below the cells' lowest transitions. The index is at 633 nm, from ε∞ in a finite field, with that spectrum's dispersion.", "check_against_measurements": {"summary": "Against measurements on dense films and bulk glasses of oxides and oxynitrides, this method's mean error, and its root-mean-square error in a change, were: density 1% low and 5% (45 cases); Young's modulus 18% low and 21% (29 cases); index 1% high and 3% (34 cases); dielectric constant κ 3% low and 37% (76 cases); Tauc gap 13% low and 23% (31 cases, and 1 with no value). Over amorphous materials of all sorts, they were 1% high and 2% for 50 bond lengths, and 1% high and 13% for 53 coordination numbers. No formation energy or thermal conductivity was compared.", "properties": {"density": {"bar": "met", "least_change_taken_as_resolved": "12%"}, "Young's modulus": {"bar": "missed, with an error in a change of 21% (23% among films), against a bar of 11% and 64% for predicting no change", "least_change_taken_as_resolved": "26%"}, "refractive index": {"bar": "missed, with an error in a change of 4.1% among films, against a bar of 3.5% and 19% for predicting no change", "least_change_taken_as_resolved": "7%"}, "dielectric constant κ": {"bar": "missed, with an error in a change of 37% (45% among films), against a bar of 15% and 90% for predicting no change", "least_change_taken_as_resolved": "45%"}, "Tauc gap": {"bar": "missed, with an error in a change of 23%, against a bar of 9% and 39% for predicting no change", "least_change_taken_as_resolved": "26%"}, "mean bond length": {"bar": "missed, with an error in a change of 2.7% among films, against a bar of 2% and 22% for predicting no change", "least_change_taken_as_resolved": "4%"}, "mean coordination number": {"bar": "missed, with an error in a change of 13% (15% among films), against a bar of 10% and 69% for predicting no change", "least_change_taken_as_resolved": "17%"}}}, "atoms_in_the_cell": {"Ba": 16, "N": 12, "O": 48, "Si": 25}, "density_g_per_cm3": 3.909, "youngs_modulus_gpa": 59.35, "mean_coordination": 5.268, "mean_bond_length_angstrom": 2.289, "formation_energy_ev_per_atom": -2.748, "bulk_modulus_gpa": 50.887, "shear_modulus_gpa": 22.729, "failures": [], "structure_from_the_learned_potential": {"cubic_cell_side_angstrom": 11.806, "positions_angstrom": {"Ba": [[10.259, 11.527, 8.498], [0.828, 7.593, 5.482], [7.449, 5.859, 3.203], [3.255, 4.412, 4.218], [0.045, 5.753, 1.271], [7.852, 1.805, 5.873], [4.411, 2.629, 7.947], [11.165, 11.15, 4.626], [4.591, 9.934, 9.573], [10.227, 7.239, 9.128], [3.731, 7.685, 1.349], [1.404, 3.509, 10.437], [7.105, 10.229, 2.943], [7.625, 4.452, 10.772], [0.106, 9.61, 0.352], [6.599, 6.74, 7.349]], "N": [[0.48, 4.804, 4.871], [1.837, 3.249, 7.043], [4.104, 0.751, 1.031], [7.955, 1.812, 11.07], [10.048, 8.704, 4.822], [2.778, 0.778, 10.775], [6.205, 4.029, 1.303], [0.644, 1.506, 9.061], [0.802, 0.461, 6.538], [1.161, 10.563, 9.681], [11.034, 2.937, 6.938], [10.254, 6.205, 3.42]], "O": [[4.989, 5.68, 11.45], [7.979, 6.399, 0.667], [6.979, 1.431, 1.906], [7.818, 9.013, 0.106], [5.012, 7.458, 9.511], [9.323, 1.036, 3.941], [9.76, 10.292, 10.634], [11.433, 9.107, 7.865], [3.155, 7.204, 4.031], [5.337, 4.88, 8.964], [9.146, 10.707, 6.34], [6.056, 9.538, 7.661], [5.368, 1.198, 10.295], [3.531, 4.975, 1.683], [7.19, 1.318, 8.441], [2.927, 5.79, 9.857], [2.026, 9.785, 7.175], [1.633, 7.912, 9.02], [9.011, 4.743, 8.305], [7.207, 3.326, 3.797], [2.434, 1.76, 2.988], [4.071, 3.205, 11.481], [8.434, 11.424, 0.857], [5.367, 6.142, 5.059], [2.966, 0.205, 8.213], [3.323, 11.399, 5.698], [5.582, 7.999, 3.128], [7.174, 11.103, 10.338], [8.997, 8.315, 2.293], [9.549, 4.741, 5.672], [0.926, 3.008, 1.103], [4.836, 2.564, 2.985], [11.62, 1.396, 2.912], [5.011, 1.721, 5.7], [10.262, 3.589, 3.4], [5.978, 11.121, 5.444], [2.967, 10.077, 0.4], [9.501, 2.039, 1.457], [4.783, 8.707, 5.548], [11.702, 8.395, 2.746], [1.705, 7.455, 11.672], [8.788, 8.086, 7.271], [0.355, 5.815, 10.248], [4.517, 0.076, 3.539], [10.215, 7.627, 0.005], [1.35, 0.243, 1.224], [7.363, 8.991, 5.345], [11.514, 5.362, 7.354]], "Si": [[8.212, 1.277, 0.809], [8.345, 10.449, 11.312], [4.672, 0.27, 5.167], [4.694, 4.443, 0.718], [1.066, 9.385, 8.5], [10.112, 4.396, 7.211], [0.551, 4.153, 6.436], [4.574, 5.974, 9.878], [10.27, 7.898, 3.376], [2.196, 11.413, 6.849], [6.404, 2.878, 2.504], [7.026, 0.959, 9.981], [4.711, 7.492, 4.422], [1.761, 0.307, 9.445], [3.958, 1.282, 2.615], [8.946, 9.112, 6.036], [6.031, 9.608, 6.099], [1.638, 6.781, 10.216], [4.197, 1.588, 11.346], [1.104, 1.717, 1.987], [10.094, 2.047, 2.981], [10.632, 4.881, 4.363], [0.653, 1.957, 7.407], [2.741, 11.632, 0.43], [8.784, 7.765, 0.712]]}}, "structure_relaxed_by_dft": {"cubic_cell_side_angstrom": 11.767, "positions_angstrom": {"Ba": [[10.151, 11.52, 8.456], [0.836, 7.562, 5.513], [7.422, 5.872, 3.228], [3.254, 4.399, 4.227], [0.225, 5.752, 1.371], [7.827, 1.779, 5.83], [4.399, 2.606, 7.938], [11.137, 11.05, 4.596], [4.552, 9.926, 9.532], [10.211, 7.236, 9.12], [3.822, 7.702, 1.312], [1.324, 3.464, 10.398], [7.101, 10.228, 2.945], [7.565, 4.486, 10.732], [0.128, 9.562, 0.345], [6.568, 6.736, 7.334]], "N": [[0.483, 4.796, 4.833], [1.849, 3.219, 6.977], [4.084, 0.78, 1.02], [7.933, 1.839, 11.019], [10.041, 8.618, 4.84], [2.771, 0.779, 10.715], [6.145, 4.038, 1.293], [0.644, 1.472, 8.992], [0.821, 0.444, 6.472], [1.204, 10.496, 9.653], [11.0, 2.917, 6.894], [10.218, 6.162, 3.37]], "O": [[4.932, 5.683, 11.39], [7.896, 6.41, 0.68], [6.944, 1.451, 1.89], [7.789, 9.006, 0.123], [4.932, 7.448, 9.445], [9.254, 0.945, 3.887], [9.747, 10.248, 10.585], [11.344, 9.157, 7.798], [3.127, 7.207, 4.032], [5.316, 4.866, 8.913], [9.113, 10.667, 6.284], [6.108, 9.562, 7.673], [5.353, 1.218, 10.255], [3.459, 4.988, 1.661], [7.151, 1.337, 8.388], [2.875, 5.741, 9.763], [2.022, 9.716, 7.142], [1.473, 7.826, 8.953], [9.024, 4.731, 8.331], [7.183, 3.333, 3.793], [2.421, 1.715, 3.008], [4.027, 3.225, 11.41], [8.427, 11.413, 0.846], [5.324, 6.102, 5.049], [2.966, 0.185, 8.158], [3.339, 11.3, 5.656], [5.567, 8.019, 3.168], [7.169, 11.09, 10.293], [8.974, 8.305, 2.307], [9.522, 4.776, 5.681], [0.933, 2.99, 1.119], [4.808, 2.576, 2.99], [11.567, 1.361, 2.911], [4.995, 1.702, 5.684], [10.198, 3.523, 3.477], [5.99, 11.071, 5.414], [3.009, 10.048, 0.39], [9.471, 2.066, 1.45], [4.785, 8.647, 5.62], [11.682, 8.374, 2.75], [1.762, 7.453, 11.605], [8.756, 8.056, 7.283], [0.323, 5.761, 10.305], [4.534, 0.063, 3.51], [10.188, 7.594, 0.037], [1.345, 0.229, 1.207], [7.352, 8.922, 5.336], [11.516, 5.336, 7.335]], "Si": [[8.183, 1.303, 0.797], [8.333, 10.428, 11.272], [4.677, 0.248, 5.139], [4.635, 4.45, 0.706], [1.024, 9.353, 8.454], [10.098, 4.385, 7.204], [0.56, 4.127, 6.387], [4.52, 5.954, 9.813], [10.25, 7.854, 3.371], [2.203, 11.34, 6.796], [6.37, 2.898, 2.495], [7.004, 0.982, 9.937], [4.68, 7.481, 4.442], [1.763, 0.287, 9.397], [3.954, 1.281, 2.611], [8.929, 9.056, 6.026], [6.046, 9.574, 6.108], [1.603, 6.732, 10.178], [4.173, 1.606, 11.298], [1.099, 1.689, 1.998], [10.04, 2.006, 2.981], [10.588, 4.865, 4.353], [0.667, 1.93, 7.342], [2.746, 11.601, 0.415], [8.75, 7.747, 0.731]]}}, "run_times": ["melt and quench on the learned potential PET-MAD-S 1.6 (with VASP's single points, to correct its pressure), 6 runs (100 to 103 atoms): 4,099 to 9,682 s each on 4 vCPUs (AMD EPYC, Intel Xeon).", "r²SCAN+rVV10 relaxation in VASP, 6 runs (100 to 103 atoms): 643 to 1,354 s each on 16 vCPUs (AMD EPYC, Intel Xeon).", "r²SCAN response to a field in VASP, 4 runs (100 to 103 atoms): 866 to 1,842 s each on 16 vCPUs (AMD EPYC, Intel Xeon).", "r²SCAN+rVV10 force constants in VASP, 4 runs (100 to 103 atoms): 587 to 1,056 s each on 16 vCPUs (AMD EPYC, Intel Xeon).", "r²SCAN+rVV10 elastic constants in VASP, 5 runs (100 to 103 atoms): 969 to 1,744 s each on 16 vCPUs (AMD EPYC, Intel Xeon).", "HSE06 levels in VASP, 4 runs (100 to 103 atoms): 194 to 288 s each on 16 vCPUs (AMD EPYC, Intel Xeon).", "r²SCAN optical spectrum in VASP, 4 runs (100 to 103 atoms): 901 to 1,084 s each on 16 vCPUs (AMD EPYC, Intel Xeon).", "r²SCAN+rVV10 elastic constants in VASP, with no result: 1,697 s on 16 vCPUs (AMD EPYC)."]}